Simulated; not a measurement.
{"formula": "EuF2", "space_group": "Fm-3m", "property": "the optical frequencies, with the atoms that move in each", "method": {"name": "lattice dynamics at Γ, starting from the crystal as relaxed in r²SCAN+D4", "program": "our DFT code", "run_in": "r²SCAN+D4", "as_run": ["Our DFT code calculated the vibrations at Γ from displacements in r²SCAN+D4, for the relaxed crystal, in its magnetic order."], "in_general": "The harmonic frequencies at the zone centre of the primitive cell are calculated in the ground state's own method and magnetic order, for a metal or an insulator. They leave out the longitudinal shift, anharmonicity and the rest of the zone, so they can't show that a crystal is stable. Against 15 or more crystals' measurements, r²SCAN's and HSE06's highest frequency was typically 2 or 3% off, more if soft. Our DFT code gives the force constants, or VASP the forces on displaced atoms, from which our own scripts take them. The scripts impose the crystal's symmetry and the acoustic sum rule, and find the modes.", "caveats": ["The ground state's runs didn't search the filling of the open d or f shell, so a state of lower energy, perhaps with a gap, may have been missed."]}, "notes": ["Our DFT code calculated the vibrations at Γ from displacements in r²SCAN+D4, for the relaxed crystal, in its magnetic order."], "values": {"lowest_optical_vibration_at_Γ_in_cm⁻¹": 189, "highest_vibration_at_Γ_without_the_longitudinal_shift_in_cm⁻¹": 290}, "structure": {"cell": {"a": 5.795}, "sites": [["Eu", "4a", 0, 0, 0], ["F", "8c", 0.25, 0.25, 0.25]], "relaxed_in": "r²SCAN+D4", "starting_structure": "a measured one from the Crystallography Open Database"}, "notes_on_the_results": {"notes": ["Optical vibrations at Γ in cm⁻¹, each with the element that has the largest share of its kinetic energy: 189 (×3, 80% F), 290 (×3, 100% F). In a polar crystal these are the transverse frequencies.", "Each element's frequency in cm⁻¹, if one of its atoms moved in every primitive cell, all in step, with the other atoms held, as a root mean square over sites and directions: Eu 85 and F 237. The root mean square of all the frequencies at Γ, with the three acoustic ones as zero, is 200 cm⁻¹."]}, "run_times": {"this_calculation": ["Our DFT code, r²SCAN+D4 finite-difference Γ-point phonons with their ground state (3 atoms, 16×16×16 k-mesh, spin-polarised): 36 s on 16 vCPUs (Intel Xeon)."]}}